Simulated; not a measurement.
{"formula": "NiCo2S4", "space_group": "Fd-3m", "property": "vacancy", "of": {"defect": "Ni vacancy", "charge": 0}, "method": {"name": "r²SCAN supercell, relaxed in a fixed cell", "program": "dft", "known_error": "In 25 pure metals the vacancy's energy was 0.3 eV from the measured one on average and up to 1.1 eV off; no alloy or metallic compound was checked, and of magnetic compounds only two oxides, whose O vacancies were 0.3 and 0.9 eV too high."}, "notes": ["It is in a supercell of 56 atoms that repeats every 9.3 Å.", "In the compound the chemical potential of Ni is at most its element's, and wherever it is lower, the vacancy costs less by as much."], "structure": {"origin_choice": 2, "cell": {"a": 9.299}, "sites": [["Ni", "8a", 0.125, 0.125, 0.125], ["Co", "16d", 0.5, 0.5, 0.5], ["S", "32e", 0.259, 0.259, 0.259]], "relaxed_in": "r²SCAN", "starting_structure": "a calculated one from the Materials Project"}, "values": {"formation_energy_with_its_atom_put_in_its_element_eV": 1.78, "the_same_with_no_atom_moved_eV": 1.83, "element_as": "ferromagnetic fcc Ni (space group Fm-3m)", "change_of_net_moment_muB": 0.0}, "ground_state": {"method": "r²SCAN", "program": "dft", "energy_above_hull_meV_per_atom": 0, "magnetic_order": "none"}, "notes_on_the_results": {"notes": ["Relaxing moves the nearest atoms: 4 S by 0.03 Å outwards.", "A learned potential (PET-OMat) gave DFT its first guess, and found no other low minimum by pushing the atoms around this vacancy."]}, "run_times": {"this_property": ["The learned potential PET-OMat, relaxations of a supercell with a vacancy (55 atoms, 1 defect position): 29 s on 16 vCPUs (AMD EPYC).", "r²SCAN relaxation in a fixed cell, 2 runs (3×3×3 k-mesh, 4 steps): 16 s (56 atoms) and 19 s (55 atoms) on 16 vCPUs (AMD EPYC).", "r²SCAN single point, 3 runs (55 atoms): from 24 s (3×3×3 k-mesh, spin-polarised) to 52 s (256 k-points) on 16 vCPUs (AMD EPYC), summing to 1.7 min.", "r²SCAN single point, 3 runs: from 8 s (14 atoms, 108 k-points) to 48 s (55 atoms, 3×3×3 k-mesh) on 4 vCPUs (AMD EPYC), summing to 74 s.", "Together these used 49 vCPU-minutes.", "Its runs, timed or not, include those on the perfect crystal, but not any shared ones behind its element's energy."]}}